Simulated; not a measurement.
{"formula": "Ca4Ag3Sn", "space_group": "R-3m", "property": "orbital make-up of the electronic states", "method": {"name": "r²SCAN, with Löwdin's projections of the states", "program": "our DFT code", "known_error": "In our tests on 61 crystals, our DFT code and VASP agreed within 0.05 eV on a centre and 1 point on a share nine times in ten, but another choice of orbitals often changes a share by 10 to 60% of itself, and typically moves a centre by 0.1 eV, or by 0.3 for an early metal's d and 0.7 for a metal's p."}, "notes": ["Our DFT code projects the states on free atoms' orbitals, made orthogonal by Löwdin's method, and our own script averages over energy, so counts and shares are approximate.", "A shell's centre is the mean energy of the middle 80% of its filled states, over all its element's atoms, and its marks are the means around their 10% and 90% points. Its count includes its share of the bonds, so a formally empty shell has one too.", "Energies are from the Fermi level, and states are counted down to −12 eV, or −17 for Sn 5s and Sn 5p. A shell may have gaps between its marks, so its centre is a mean and needn't be a level. Weight in a distant band can pull a mark far out, and the centre too.", "Densities of states are of both spins, and are converged to about 5%, except beside narrow peaks and in dips. Those at the Fermi level are averaged over about 0.1 eV, so beside a steep edge they take in its tail.", "The rest of the states lies in shells that aren't named, such as most elements' outer s, or in no orbital, as between the atoms. Most metals' empty p shells aren't projected on, so their neighbours' counts and shares take in part of that weight.", "The empty d shell of Ca is projected on for the shares, and not for the counts.", "The d shell of Ca is wide enough to take in part of the neighbours' states, so its weight at the Fermi level can be too high.", "These states are calculated without spin–orbit coupling, which would split Sn 5p."], "structure": {"cell": {"a": 5.236, "c": 26.068}, "sites": [["Ca", "6c", 0, 0, 0.1232], ["Ca", "6c", 0, 0, 0.374], ["Ag", "3a", 0, 0, 0], ["Ag", "6c", 0, 0, 0.2521], ["Sn", "3b", 0, 0, 0.5]], "relaxed_in": "r²SCAN", "starting_structure": "a calculated one from the Alexandria database"}, "values": {"filled_shells": {"Ag 4d": {"electrons_per_atom": 9.9, "centre_eV": -5.02, "lower_mark_eV": -5.3, "upper_mark_eV": -4.7}, "Sn 5s": {"electrons_per_atom": 1.7, "centre_eV": -7.24, "lower_mark_eV": -7.8, "upper_mark_eV": -4.0}, "Sn 5p": {"electrons_per_atom": 4.2, "centre_eV": -1.73, "lower_mark_eV": -3.8, "upper_mark_eV": -0.8}}, "states_at_the_fermi_level_per_eV_per_atom": 0.44, "mean_states_per_eV_per_atom_in_ranges_from_the_fermi_level": {"−1.5 to 0 eV": 0.45, "−0.3 to 0 eV": 0.32, "0 to 0.3 eV": 0.53, "0 to 1.5 eV": 0.52}, "shares_at_the_fermi_level_percent": {"Ca 3d": 51, "Sn 5p": 7, "Ag 4d": 2, "Sn 5s": 1, "the rest": 39}, "states_at_the_fermi_level_per_eV_per_atom_of_its_element": {"Ca 3d": 0.45, "Ag 4d": 0.024, "Sn 5s": 0.025, "Sn 5p": 0.23}}, "ground_state": {"method": "r²SCAN", "program": "our DFT code", "energy_above_hull_meV_per_atom": 35, "magnetic_order": "none"}, "notes_on_the_results": {"notes": ["Within 1.5 eV of the Fermi level the density of states, per eV and atom and averaged over about 0.1 eV, is highest (0.96) at −1.20 eV. It stays above half of that from −1.43 to −0.83 eV. Within 1.5 eV of the Fermi level it is lowest (0.21) at −0.45 eV."]}, "run_times": {"this_property": ["Our DFT code, r²SCAN single point with density of states, 2 runs (8 atoms, 8×8×8 k-mesh, 15×15×15 k-mesh for the density of states): 23 to 24 s each on 16 vCPUs (AMD EPYC).", "Of these, the runs added for the analysis of the shells (methods run: r²SCAN) used 6.4 vCPU-minutes.", "Of these, the runs added for the analysis of the Fermi level (methods run: r²SCAN) used 6.1 vCPU-minutes.", "A calculation may also rest on runs that weren't added for it."]}}